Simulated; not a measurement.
{"formula": "KEuPdO3", "space_group": "C2/m", "property": "magnetic ordering temperature, exchange couplings and magnons", "method": {"name": "r²SCAN+U (U = 5.4 eV on Eu) linear response, with a classical Monte Carlo", "program": "The DFT code and UppASD 6.0.2", "known_error": "Our tests had too few crystals with such spins to give its error."}, "notes": ["These values belong to the calculated collinear order, which may well not be the real one, and another order would have others.", "The spins are turned slightly, with all the electrons free to relax, and the energy is mapped on E = −Σ J e·e over pairs of unit vectors, so a positive J favours parallel spins.", "The response is on a k-mesh of 196 points, with 132 empty bands and a smearing of 0.05 eV.", "The Curie–Weiss temperature is much rougher than an ordering temperature, and can have the wrong sign where couplings compete.", "With the same couplings, quantum spins S would have mean-field and Curie–Weiss temperatures (S + 1)/S times as large as these classical ones.", "The model leaves out the spins' dipolar energy, which matters where they order at a few kelvin.", "With a U the couplings and magnons may still be too strong. Classical spins order too low, which can hide that in the temperature.", "The remaining notes are on the crystal's structure and ground state.", "r²SCAN puts Eu's filled 4f levels too high, which narrows the gap of a compound of divalent Eu or closes it, and its volume can be 5% too small. It also binds trivalent Eu too weakly, by about 0.6 eV for each Eu atom beyond its usual error, in our test against measurement.", "Beside the open 4f shell of trivalent Ce, Eu or Yb, the gap in r²SCAN usually opens at the 4f levels, and was 4 to 8 times too narrow in our tests on five oxides.", "r²SCAN can choose the wrong magnetic order, or give one to a crystal that really has none."], "caution": "Some of these results are doubtful; see the notes after them.", "values": {"curie_temperature_K": null}, "structure": {"cell": {"a": 13.132, "b": 3.923, "c": 7.329, "beta": 104.64}, "sites": [["K", "4i", 0.1433, 0, 0.0639], ["Eu", "4i", 0.1509, 0, 0.577], ["Pd", "4i", 0.494, 0, 0.7229], ["O", "4i", 0.0057, 0, 0.3073], ["O", "4i", 0.3323, 0, 0.6321], ["O", "4i", 0.3477, 0, 0.2223]], "relaxed_in": "r²SCAN", "starting_structure": "a measured one from the Crystallography Open Database"}, "ground_state": {"method": "r²SCAN", "program": "dft", "energy_above_hull_meV_per_atom": 0, "magnetic_order": "ferromagnetic", "kind_of_order_is_decided_in_this_method": false}, "notes_on_the_results": {"notes": ["None of the figures below is given as a value, since its Eu has the moment of the trivalent ion, whose real orbital moment cancels its spin, so that the real crystal may lack the model's spins on Eu.", "In this calculation it is an insulator. Its spins are Eu 6.00 μB, with what they induce around them.", "The chief couplings in meV, each with the first atom's number of such neighbours: Eu–Eu +0.15 (2 at 3.66 Å), +0.17 (1 at 3.84 Å), +0.21 (2 at 3.92 Å), +0.03 (4 at 6.85 Å).", "All of one atom's couplings add up to: Eu +1.02 meV. The model fades them out between 7 and 14 Å, and each sum is of the faded ones, though the chief couplings are given whole.", "In the model this order is stable against every small turn, so no spiral, canting or other order lies lower.", "In a classical Monte Carlo (UppASD) it orders at 2.0 K, against 3.9 K in mean field. In one direction its order has next to no stiffness, since its layers or chains are hardly coupled or since couplings cancel, and a lone layer or chain of such spins never quite orders. So the Monte Carlo's figure is only an estimate: the temperature at which the order spreads across the finite sample that was simulated, or across one of its layers. Whether and where the real crystal orders would depend on its anisotropy and on quantum fluctuations, which are left out. The Curie–Weiss temperature is +3.9 K.", "Magnons, by UppASD's linear spin-wave theory without anisotropy: their band is 0.54 meV wide, and the long waves' energy doesn't go as the square of their wavevector, so no stiffness is given for them.", "In our tests this response put near neighbours' couplings up to about 4 meV too far in favour of the order that it started from. With couplings as weak as these, that can decide whether the order is stable, and raise its temperature and its magnons' energies and speeds.", "The remaining notes are on the crystal's structure and ground state.", "Its Eu has a moment of about 6 μB, which marks it as trivalent, or nearly so. The real trivalent ion has no moment in its ground state, since its orbital moment, which is left out here, cancels its spin. r²SCAN also puts its one empty majority-spin 4f level at or just above the Fermi level, which closes any real gap or makes it far too narrow.", "The magnetic order is undecided, since the lowest states are too close to rank with confidence."]}, "run_times": {"this_property": ["r²SCAN+U single point (12 atoms, 96 k-points, spin-polarised, light settings): 17 s on 4 vCPUs (AMD EPYC).", "r²SCAN+U single point with exchange couplings (12 atoms, 196 k-points, spin-polarised): 5.0 min on 16 vCPUs (AMD EPYC).", "UppASD, classical Heisenberg Monte Carlo temperature scan with the model's ground state and spin waves (2 spins and 122 couplings per cell, supercells of some thousands of spins): 21 s on 16 vCPUs (Intel Xeon).", "Together these used 86 vCPU-minutes."]}}